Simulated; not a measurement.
{"formula": "MgF2", "space_group": "P4_2/mnm", "property": "relaxed structure and ground state", "method": {"name": "RPBE", "program": "dft", "in_general": "The crystal is relaxed with density functional theory in a plane-wave PAW code, using RPBE, a GGA functional, with spin. DFT starts from a learned potential's guess (PET-MAD or PET-OMat) where that lies near the starting structure, and from the starting structure too where the guess goes far. A few collinear magnetic orders are tried wherever a moment survives, and the relaxation keeps the starting symmetry unless such an order lowers it. All this is at 0 K, for perfectly ordered crystals, without zero-point energy, spin–orbit coupling, a Hubbard U or long-range dispersion forces."}, "values": {"volume_Å3_per_atom": 11.93, "density_g_per_cm3": 2.89, "formation_energy_eV_per_atom": -3.406, "band_gap_eV": 6.84, "least_direct_gap_eV": 6.84, "magnetic_order": "none"}, "structure": {"cell": {"a": 4.779, "c": 3.134}, "sites": [["Mg", "2a", 0, 0, 0], ["F", "4f", 0.3042, 0.3042, 0]], "relaxed_in": "RPBE", "starting_structure": "a measured one from the Crystallography Open Database", "before_relaxation": {"space_group": "P4_2/mnm", "cell": {"a": 4.625, "c": 3.052}, "sites": [["Mg", "2a", 0, 0, 0], ["F", "4f", 0.303, 0.303, 0]]}}, "measured": ["Measured at an unlisted temperature: a = 4.625 Å and c = 3.052 Å (Baur, Acta Crystallographica, 1956; COD 9007434). The relaxed volume is 9.6% larger. In the measured cell, the relaxed fractional coordinates put every atom within 0.01 Å of its measured place."], "notes_on_the_results": {"notes": ["Relaxed MgF₂: space group P4_2/mnm, 6 atoms in the primitive cell, 11.93 Å³ per atom, 2.89 g/cm³", "Neighbours: Mg has 6 F (4 at 2.05 and 2 at 2.06 Å) [MgF₆ octahedron, angles 80 to 100°]. F has 3 Mg (2 at 2.05 and 1 at 2.06 Å). The shortest Mg–Mg distance is 3.13 Å.", "Formation energy: −3.406 eV per atom, from hcp Mg (space group P6_3/mmc) and F₂ molecules.", "Magnetism: no moments survive from a start with parallel spins.", "Band gap (RPBE): 6.84 eV, direct, at Γ."]}, "run_times": {"this_calculation": ["RPBE single point, 2 runs (6 atoms): 2 s (504 k-points) and 3 s (128 k-points, spin-polarised) on 4 vCPUs (Intel Xeon).", "RPBE relaxation (6 atoms, 128 k-points, 7 steps): 7 s on 4 vCPUs (Intel Xeon).", "RPBE single point with band energies, 2 runs (6 atoms, 128 k-points): 1 s (bands at 3 k-points) and 3 s (bands at 93 k-points) on 4 vCPUs (Intel Xeon).", "Together these used 64 vCPU-seconds."]}}